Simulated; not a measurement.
{"material": "CuPd(110) on O-ended PdCoO₂(0001) (delafossite structure)", "family": "metal films on metallic oxides", "design": {"metal": "CuPd(110)", "substrate": "PdCoO2(0001):O"}, "interface": "CuPd(110) on O-ended PdCoO₂(0001) (delafossite structure)", "metal_structure": "caesium chloride", "model": "A clean film on a clean face, at 0 K. It is strained to a common cell with at least six of its atoms to a layer, and never to a smaller one or a multiple of that, even where the two lattices match, so it usually meets the face at many different sites. The work of adhesion is the work to part them, or twice the metal's surface energy if that is less. The contact angle follows from it by the Young–Dupré equation.", "method": "r²SCAN+rVV10 with PAW at 450 eV, in the DFT code. The learned potential PET-MAD searched for the face's reconstruction and the film's placing, and DFT relaxed the lowest that it found, with the ceramic's lower half held and the film's outer layers rigid. There is no dipole correction. Each material's crystal and surface energy, and an insulator's band edges, were calculated once beforehand, and aren't among this design's timed runs.", "check_against_measurements": {"summary": "No measurement of wetting was found for these crystals, so the values are unchecked. On insulating oxides and halides, the same method's changes were 0.73 J/m² off, against 0.84 for predicting none.", "properties": {}}, "warnings": ["This face's ending names its highest atoms, or an ionic crystal's highest cation, which needn't make up its whole outer plane.", "The film is perfectly ordered, and none of its elements is let gather at a face. Its contact angle is only formal."], "caution": "Some of these results are doubtful; see the notes after them.", "work_of_adhesion_J_per_m2": 2.83, "work_to_part_J_per_m2": 2.83, "work_to_part_before_sides_relax_J_per_m2": 3.09, "work_to_part_by_PET_MAD_J_per_m2": 2.12, "given_back_as_sides_relax_J_per_m2": {"film": 0.06, "ceramic": 0.2}, "contact_angle_degrees": 63, "metal_surface_energy_J_per_m2": 1.95, "ceramic_surface_energy_mean_of_both_faces_J_per_m2": 2.5, "first_layer_above_highest_ceramic_atom_angstrom": 1.94, "first_layer_to_nearest_ceramic_atom": {"Cu–Pd": {"least_angstrom": 5.92, "mean_angstrom": 5.97, "film_atoms": 6, "film_atoms_near_the_least": 6, "near_means_within_angstrom": 0.35}, "Cu–O": {"least_angstrom": 1.92, "mean_angstrom": 2.03, "film_atoms": 6, "film_atoms_near_the_least": 5, "near_means_within_angstrom": 0.35}, "Cu–Co": {"least_angstrom": 3.05, "mean_angstrom": 3.15, "film_atoms": 6, "film_atoms_near_the_least": 6, "near_means_within_angstrom": 0.35}, "Pd–Pd": {"least_angstrom": 5.99, "mean_angstrom": 6.09, "film_atoms": 6, "film_atoms_near_the_least": 6, "near_means_within_angstrom": 0.35}, "Pd–O": {"least_angstrom": 2.09, "mean_angstrom": 2.16, "film_atoms": 6, "film_atoms_near_the_least": 6, "near_means_within_angstrom": 0.35}, "Pd–Co": {"least_angstrom": 3.11, "mean_angstrom": 3.25, "film_atoms": 6, "film_atoms_near_the_least": 6, "near_means_within_angstrom": 0.35}}, "in_the_top_angstrom_of_a_cell_of_the_bare_face": "1 O and 1 Co", "area_angstrom2": 75.4, "film_principal_strains": [0.038, -0.0266], "angle_as_laid_between_film_shortest_in_plane_bond_and_face_shortest_repeat_degrees": 0.0, "k_mesh": [4, 3, 1], "crystals": ["PdCoO₂ is indexed in R-3m, with a = 2.814 Å, c = 17.721 Å, as DFT relaxed it. It started from the Materials Project's entry mp-18919, which PET-MAD relaxed first.", "CuPd is indexed in Pm-3m, with a = 2.966 Å, as DFT relaxed it. It started from the Crystallography Open Database's entry 9008813, which PET-MAD relaxed first."], "structure_relaxed_by_PET_MAD": {"cell_angstrom": [[5.627, 4.873, 0.0], [-7.034, 7.31, 0.0], [0.0, 0.0, 29.15]], "elements": ["Pd", "Pd", "Pd", "Pd", "Pd", "Pd", "Pd", "Pd", "Pd", "Pd", "Pd", "O", "O", "O", "O", "O", "O", "O", "O", "O", "O", "O", "Co", "Co", "Co", "Co", "Co", "Co", "Co", "Co", "Co", "Co", "Co", "O", "O", "O", "O", "O", "O", "O", "O", "O", "O", "O", "Pd", "Pd", "Pd", "Pd", "Pd", "Pd", "Pd", "Pd", "Pd", "Pd", "Pd", "O", "O", "O", "O", "O", "O", "O", "O", "O", "O", "O", "Co", "Co", "Co", "Co", "Co", "Co", "Co", "Co", "Co", "Co", "Co", "O", "O", "O", "O", "O", "O", "O", "O", "O", "O", "O", "Pd", "Pd", "Pd", "Pd", "Pd", "Pd", "Cu", "Cu", "Cu", "Cu", "Cu", "Cu", "Pd", "Pd", "Pd", "Pd", "Pd", "Pd", "Cu", "Cu", "Cu", "Cu", "Cu", "Cu", "Pd", "Pd", "Pd", "Pd", "Pd", "Pd", "Cu", "Cu", "Cu", "Cu", "Cu", "Cu", "Pd", "Pd", "Pd", "Pd", "Pd", "Pd", "Cu", "Cu", "Cu", "Cu", "Cu", "Cu"], "positions_angstrom": [[-5.625, 8.126, 5.5], [0.003, 3.253, 5.5], [-1.404, 5.69, 5.5], [-2.811, 8.126, 5.5], [2.816, 3.253, 5.5], [1.41, 5.69, 5.5], [0.003, 8.126, 5.5], [-1.404, 10.563, 5.5], [4.223, 5.69, 5.5], [-2.811, 3.253, 5.5], [-4.218, 5.69, 5.5], [-5.627, 8.123, 7.548], [0.0, 3.249, 7.548], [-1.406, 5.686, 7.548], [-2.813, 8.123, 7.548], [2.814, 3.249, 7.548], [1.407, 5.686, 7.548], [0.0, 8.123, 7.548], [-1.406, 10.56, 7.548], [4.221, 5.686, 7.548], [-2.813, 3.249, 7.548], [-4.22, 5.686, 7.548], [0.0, 0.0, 8.507], [-1.406, 2.437, 8.507], [-2.813, 4.874, 8.507], [-4.22, 7.311, 8.507], [1.407, 2.437, 8.507], [0.0, 4.874, 8.507], [-1.406, 7.311, 8.507], [-2.813, 9.747, 8.507], [2.814, 4.874, 8.507], [1.407, 7.311, 8.507], [0.0, 9.747, 8.507], [0.0, 1.624, 9.472], [-1.407, 4.061, 9.472], [-2.814, 6.498, 9.472], [-4.221, 8.935, 9.472], [1.407, 4.061, 9.472], [-0.0, 6.498, 9.472], [-1.407, 8.935, 9.472], [4.22, 4.061, 9.472], [2.814, 6.498, 9.472], [1.407, 8.935, 9.472], [-5.627, 6.498, 9.472], [-0.007, 1.614, 11.462], [-1.413, 4.055, 11.472], [-2.807, 6.496, 11.471], [-4.22, 8.928, 11.462], [1.398, 4.051, 11.467], [-0.002, 6.491, 11.474], [-1.401, 8.932, 11.465], [4.217, 4.053, 11.462], [2.804, 6.488, 11.47], [1.411, 8.932, 11.471], [-5.623, 6.494, 11.464], [-0.012, 1.6, 13.445], [-1.42, 4.051, 13.466], [-2.797, 6.5, 13.462], [-4.217, 8.92, 13.443], [1.39, 4.041, 13.454], [-0.005, 6.486, 13.469], [-1.392, 8.934, 13.449], [4.216, 4.044, 13.444], [2.794, 6.478, 13.462], [1.417, 8.932, 13.462], [-5.616, 6.494, 13.446], [-5.627, 8.114, 14.401], [-0.016, 3.22, 14.41], [-1.409, 5.674, 14.434], [-2.8, 8.128, 14.409], [2.806, 3.23, 14.401], [1.392, 5.66, 14.425], [0.01, 8.12, 14.416], [-1.399, 10.558, 14.402], [4.208, 5.661, 14.406], [-2.822, 3.23, 14.429], [-4.206, 5.689, 14.416], [0.002, -0.005, 15.372], [-1.427, 2.391, 15.37], [-2.82, 4.872, 15.403], [-4.204, 7.337, 15.377], [1.399, 2.414, 15.358], [-0.03, 4.819, 15.406], [-1.394, 7.344, 15.404], [-2.804, 9.754, 15.356], [2.802, 4.834, 15.38], [1.386, 7.285, 15.395], [0.018, 9.77, 15.364], [6.979, 7.203, 17.453], [3.289, 10.698, 17.466], [4.053, 6.905, 17.446], [2.877, 14.732, 17.452], [0.168, 10.181, 17.442], [6.613, 11.284, 17.45], [5.295, 9.159, 17.29], [1.473, 12.454, 17.288], [2.122, 8.568, 17.433], [8.386, 9.485, 17.29], [-1.409, 12.194, 17.3], [4.587, 12.808, 17.284], [6.76, 9.208, 19.433], [3.116, 12.738, 19.436], [3.711, 8.778, 19.481], [4.135, 4.705, 19.436], [0.102, 12.364, 19.434], [0.539, 8.307, 19.478], [5.465, 6.942, 19.512], [1.814, 10.508, 19.476], [2.431, 6.571, 19.482], [1.417, 14.624, 19.516], [-1.226, 10.129, 19.514], [4.949, 10.978, 19.418], [6.932, 7.113, 21.552], [3.415, 10.768, 21.552], [3.884, 6.707, 21.552], [2.946, 14.829, 21.552], [0.367, 10.362, 21.552], [6.464, 11.174, 21.552], [5.174, 8.941, 21.552], [1.657, 12.596, 21.552], [2.126, 8.534, 21.552], [8.222, 9.347, 21.552], [-1.391, 12.19, 21.552], [4.705, 13.002, 21.552], [6.698, 9.144, 23.65], [3.181, 12.799, 23.65], [3.65, 8.738, 23.65], [4.119, 4.676, 23.65], [0.133, 12.393, 23.65], [0.602, 8.331, 23.65], [5.408, 6.91, 23.65], [1.891, 10.565, 23.65], [2.36, 6.504, 23.65], [1.422, 14.626, 23.65], [-1.157, 10.159, 23.65], [4.94, 10.971, 23.65]]}, "structure_relaxed_by_DFT": {"cell_angstrom": [[5.627, 4.873, 0.0], [-7.034, 7.31, 0.0], [0.0, 0.0, 29.15]], "elements": ["Pd", "Pd", "Pd", "Pd", "Pd", "Pd", "Pd", "Pd", "Pd", "Pd", "Pd", "O", "O", "O", "O", "O", "O", "O", "O", "O", "O", "O", "Co", "Co", "Co", "Co", "Co", "Co", "Co", "Co", "Co", "Co", "Co", "O", "O", "O", "O", "O", "O", "O", "O", "O", "O", "O", "Pd", "Pd", "Pd", "Pd", "Pd", "Pd", "Pd", "Pd", "Pd", "Pd", "Pd", "O", "O", "O", "O", "O", "O", "O", "O", "O", "O", "O", "Co", "Co", "Co", "Co", "Co", "Co", "Co", "Co", "Co", "Co", "Co", "O", "O", "O", "O", "O", "O", "O", "O", "O", "O", "O", "Pd", "Pd", "Pd", "Pd", "Pd", "Pd", "Cu", "Cu", "Cu", "Cu", "Cu", "Cu", "Pd", "Pd", "Pd", "Pd", "Pd", "Pd", "Cu", "Cu", "Cu", "Cu", "Cu", "Cu", "Pd", "Pd", "Pd", "Pd", "Pd", "Pd", "Cu", "Cu", "Cu", "Cu", "Cu", "Cu", "Pd", "Pd", "Pd", "Pd", "Pd", "Pd", "Cu", "Cu", "Cu", "Cu", "Cu", "Cu"], "positions_angstrom": [[-5.625, 8.126, 5.5], [0.003, 3.253, 5.5], [-1.404, 5.69, 5.5], [-2.811, 8.126, 5.5], [2.816, 3.253, 5.5], [1.41, 5.69, 5.5], [0.003, 8.126, 5.5], [-1.404, 10.563, 5.5], [4.223, 5.69, 5.5], [-2.811, 3.253, 5.5], [-4.218, 5.69, 5.5], [-5.627, 8.123, 7.548], [0.0, 3.249, 7.548], [-1.406, 5.686, 7.548], [-2.813, 8.123, 7.548], [2.814, 3.249, 7.548], [1.407, 5.686, 7.548], [0.0, 8.123, 7.548], [-1.406, 10.56, 7.548], [4.221, 5.686, 7.548], [-2.813, 3.249, 7.548], [-4.22, 5.686, 7.548], [0.0, 0.0, 8.507], [-1.406, 2.437, 8.507], [-2.813, 4.874, 8.507], [-4.22, 7.311, 8.507], [1.407, 2.437, 8.507], [0.0, 4.874, 8.507], [-1.406, 7.311, 8.507], [-2.813, 9.747, 8.507], [2.814, 4.874, 8.507], [1.407, 7.311, 8.507], [0.0, 9.747, 8.507], [0.0, 1.624, 9.472], [-1.407, 4.061, 9.472], [-2.814, 6.498, 9.472], [-4.221, 8.935, 9.472], [1.407, 4.061, 9.472], [0.0, 6.498, 9.472], [-1.407, 8.935, 9.472], [4.22, 4.061, 9.472], [2.814, 6.498, 9.472], [1.407, 8.935, 9.472], [-5.627, 6.498, 9.472], [-0.003, 1.62, 11.463], [-1.41, 4.062, 11.472], [-2.802, 6.5, 11.472], [-4.216, 8.934, 11.461], [1.402, 4.06, 11.468], [0.002, 6.496, 11.476], [-1.397, 8.937, 11.465], [4.223, 4.06, 11.463], [2.807, 6.494, 11.471], [1.414, 8.937, 11.47], [-5.617, 6.5, 11.464], [-0.005, 1.614, 13.447], [-1.413, 4.065, 13.466], [-2.788, 6.504, 13.465], [-4.209, 8.93, 13.442], [1.398, 4.058, 13.458], [0.004, 6.495, 13.475], [-1.385, 8.939, 13.449], [4.225, 4.056, 13.447], [2.8, 6.489, 13.464], [1.422, 8.94, 13.461], [-5.606, 6.5, 13.449], [-5.617, 8.123, 14.402], [-0.005, 3.235, 14.413], [-1.4, 5.683, 14.438], [-2.794, 8.135, 14.409], [2.816, 3.242, 14.402], [1.403, 5.674, 14.432], [0.016, 8.13, 14.42], [-1.392, 10.564, 14.403], [4.218, 5.674, 14.411], [-2.812, 3.243, 14.428], [-4.202, 5.694, 14.416], [0.01, 0.001, 15.38], [-1.42, 2.412, 15.376], [-2.814, 4.879, 15.42], [-4.199, 7.341, 15.388], [1.407, 2.426, 15.358], [-0.019, 4.831, 15.427], [-1.389, 7.353, 15.423], [-2.798, 9.761, 15.357], [2.809, 4.842, 15.393], [1.397, 7.309, 15.418], [0.023, 9.772, 15.372], [6.969, 7.187, 17.446], [3.308, 10.703, 17.409], [4.011, 6.843, 17.441], [2.893, 14.776, 17.445], [0.232, 10.237, 17.434], [6.562, 11.257, 17.42], [5.26, 9.095, 17.3], [1.534, 12.508, 17.296], [2.126, 8.542, 17.372], [8.33, 9.454, 17.3], [-1.396, 12.196, 17.299], [4.602, 12.868, 17.295], [6.748, 9.204, 19.406], [3.118, 12.745, 19.402], [3.692, 8.771, 19.433], [4.137, 4.704, 19.413], [0.103, 12.365, 19.411], [0.553, 8.306, 19.434], [5.453, 6.946, 19.491], [1.836, 10.515, 19.449], [2.409, 6.559, 19.454], [1.415, 14.627, 19.495], [-1.211, 10.124, 19.486], [4.932, 10.977, 19.402], [6.928, 7.115, 21.503], [3.411, 10.77, 21.503], [3.88, 6.709, 21.503], [2.942, 14.832, 21.503], [0.362, 10.364, 21.503], [6.459, 11.177, 21.503], [5.169, 8.943, 21.503], [1.652, 12.598, 21.503], [2.121, 8.537, 21.503], [8.218, 9.349, 21.503], [-1.396, 12.192, 21.503], [4.7, 13.004, 21.503], [6.693, 9.146, 23.6], [3.176, 12.801, 23.6], [3.645, 8.74, 23.6], [4.114, 4.679, 23.6], [0.128, 12.395, 23.6], [0.597, 8.334, 23.6], [5.404, 6.912, 23.6], [1.887, 10.567, 23.6], [2.356, 6.506, 23.6], [1.418, 14.629, 23.6], [-1.162, 10.161, 23.6], [4.935, 10.974, 23.6]]}, "notes_on_the_results": {"known_limit": "There is no Hubbard U, and no spin unless the metal is a magnet, so the oxide's metal ions at the cut face may be poorly described. "}, "run_times": ["search of a film's placings with PET-MAD (136 atoms): 57 s on 16 vCPUs (AMD EPYC).", "r²SCAN+rVV10 relaxation of a slab, 5 runs (48 to 136 atoms): 54 to 400 s each on 16 vCPUs (AMD EPYC, Intel Xeon)."]}